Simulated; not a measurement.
{"formula": "CaPO3F·2H2O", "space_group": "P-1", "property": "band gap under pressure", "method": {"name": "r²SCAN+rVV10, from cells of slightly less and more volume with the shape and atoms relaxed, at 0 K", "program": "dft", "known_error": "In our tests of r²SCAN on nine mostly stiff crystals without moments, the gap's dE/d ln V was on average 1.0 eV from the measured one and its dE/dP 7 meV per GPa, though a soft crystal's error per GPa can be many times that."}, "notes": ["Its molecules, chains or layers are only weakly bound to one another, so the modulus, and any slope per GPa, is rough.", "The remaining notes are on the crystal's structure and ground state.", "The gap in r²SCAN+rVV10 is typically 20 to 30% too narrow, by our tests."], "structure": {"cell": {"a": 5.702, "b": 5.96, "c": 8.252, "alpha": 109.26, "beta": 92.33, "gamma": 113.85}, "sites": [["Ca", "2i", 0.0251, 0.3282, 0.1493], ["H", "2i", 0.1129, 0.8656, 0.3668], ["H", "2i", 0.1937, 0.7764, 0.5101], ["H", "2i", 0.2255, 0.2943, 0.4785], ["H", "2i", 0.394, 0.2122, 0.3395], ["P", "2i", 0.4445, 0.1494, 0.8469], ["O", "2i", 0.0804, 0.7103, 0.3949], ["O", "2i", 0.2528, 0.1493, 0.967], ["O", "2i", 0.2238, 0.2152, 0.3549], ["O", "2i", 0.2692, 0.6963, 0.0671], ["O", "2i", 0.3601, 0.8678, 0.7162], ["F", "2i", 0.4128, 0.3066, 0.7306]], "relaxed_in": "r²SCAN+rVV10", "starting_structure": "a measured one from the Crystallography Open Database"}, "values": {"gap_slope_with_pressure_meV_per_GPa": 116, "gap_slope_with_log_volume_eV": -5.07, "least_direct_gap_slope_with_log_volume_eV": -5.19, "hydrostatic_bulk_modulus_GPa": 43.5}, "ground_state": {"method": "r²SCAN+rVV10", "program": "dft", "energy_above_hull_meV_per_atom": 27, "band_gap_eV": 5.93, "magnetic_order": "none"}, "notes_on_the_results": {"notes": ["With 2% less and more volume (steps of 0.02 in ln V), and the shape and atoms relaxed, the pressure changes by +0.92 and −0.82 GPa, which is a bulk modulus of 43.5 GPa. Each 1% of volume changes a by 0.23%, b by 0.59% and c by 0.24%, and the angles too.", "The r²SCAN+rVV10 gap changes by +102 meV when squeezed and by −100 meV when stretched, so dE/d ln V is −5.07 eV and dE/dP is 116.5 meV per GPa.", "The least direct gap changes by +105 meV when squeezed and by −103 meV when stretched, so its dE/d ln V is −5.19 eV and its dE/dP is 119.3 meV per GPa.", "The remaining notes are on the crystal's structure and ground state.", "Its volume ends 5% smaller than in the measured structure from which it began. The calculation leaves out thermal and zero-point expansion."]}, "run_times": {"this_property": ["r²SCAN+rVV10 relaxation in a fixed cell, 11 runs (24 atoms, 168 k-points): from 15 s (1 step) to 47 s (7 steps) on 16 vCPUs (AMD EPYC), summing to 5.4 min.", "r²SCAN+rVV10 single point with band energies, 3 runs (24 atoms, 48 k-points, bands at 96 k-points): 10 to 13 s each on 16 vCPUs (AMD EPYC), summing to 35 s.", "Together these used 96 vCPU-minutes."]}}